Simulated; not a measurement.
{"material": "MoTeS on Mo₀.₇₅W₀.₂₅S₂", "family": "stacked monolayers of transition-metal dichalcogenides", "design": {"first": "Mo0.75W0.25S2", "second": "MoTeS"}, "what": "The band offsets of one monolayer on another. The barrier for an electron is the second sheet's conduction edge less the first's, and for a hole the first's valence edge less the second's. Where a sheet's two faces are of different elements, the one named last faces the other sheet. A polar sheet's free structure may be given either way up. No sheet's stability was tested. Structures are Cartesian, in Å.", "method": "Each free sheet is relaxed in r²SCAN+rVV10 within its structure type, after a rough relaxation in PBEsol. Its band edges against the vacuum are HSE06's, with r²SCAN's shift by spin–orbit coupling. A slightly strained common cell, relaxed in r²SCAN+rVV10, adds the dipole that joining makes. It stands for a twisted or incommensurate stack, on which the spacing and binding depend. The sheets' mixing of states and screening of each other are left out, as are excitons, and an alloy is one ordered cell. All is in VASP, without spin polarisation.", "check_against_measurements": {"summary": "Five measured barriers for electrons, all between dichalcogenides of Mo, W or Pt, were missed by 0.07 eV on average, and the difference between two that share a sheet by 0.13 eV, against 0.29 for predicting no change. Three are differences of excitons' energies that neglect their binding, so are probably too small (Baranowski 2017, Catanzaro 2023, Zhao 2024), one is converted from a valence offset (Li 2021, with Goryca 2019's gaps), and the only one from tunnelling spectra was missed by 0.26 eV (Zhang 2025). No polar sheet, no sheet of Zr, Hf or Pd, and no gap or binding energy was checked.", "properties": {"barrier for electrons": {"bar": "missed, with only five measured junctions and four independent changes, where it asks for six of each (their error in a change was 0.13 eV, against 0.29 for predicting none)", "least_change_taken_as_resolved": "0.3 eV"}}, "failed": {"barrier for holes": "an error in a change of 1.12 eV, against a bar of 0.35 and 1.07 for predicting no change, mostly through three doubtful measurements among nine"}}, "caution": "Some of these results are doubtful; see the notes after them.", "first": {"name": "Mo0.75W0.25S2", "formula": "Mo3WS8", "structure_type": "trigonal prisms, with the metals ordered in a 2×2 cell", "edges_against_the_facing_vacuum_eV": {"r2SCAN": {"valence": -6.063, "conduction": -4.268}, "HSE06": {"valence": -6.303, "conduction": -4.122}, "HSE06_with_spin_orbit_shift": {"valence": -6.196, "conduction": -4.132}}, "edges_in_this_cell's_zone": ["K", "K"], "gap_eV": 2.064, "least_direct_gap_eV": 2.064, "vacuum_rise_from_far_to_facing_side_eV": 0.0, "before_relaxing": {"symbols": ["S", "Mo", "S", "S", "Mo", "S", "S", "Mo", "S", "S", "W", "S"], "cell": [[6.3142, 0.0, 0.0], [-3.1571, 5.468258, 0.0], [0.0, 0.0, 17.153204]], "positions": [[-0.0, 1.822753, 7.0], [0.0, 0.0, 8.576602], [-0.0, 1.822753, 10.153204], [-1.57855, 4.556881, 7.0], [-1.57855, 2.734129, 8.576602], [-1.57855, 4.556881, 10.153204], [3.1571, 1.822753, 7.0], [3.1571, 0.0, 8.576602], [3.1571, 1.822753, 10.153204], [1.57855, 4.556881, 7.0], [1.57855, 2.734129, 8.576602], [1.57855, 4.556881, 10.153204]]}, "relaxed": {"symbols": ["S", "Mo", "S", "S", "Mo", "S", "S", "Mo", "S", "S", "W", "S"], "cell": [[6.349669, 0.0, 0.0], [-3.174834, 5.498974, 0.0], [0.0, 0.0, 17.115936]], "positions": [[0.002438, 1.834399, 7.001207], [-3.170105, 5.496244, 8.557968], [0.002438, 1.834399, 10.114729], [-1.587417, 4.582479, 7.0], [-1.587417, 2.754948, 8.557968], [-1.587417, 4.582479, 10.115936], [3.172396, 1.834399, 7.001207], [-0.00473, 5.496244, 8.557968], [3.172396, 1.834399, 10.114729], [1.587417, 4.579663, 7.001207], [1.587417, 2.749487, 8.557968], [1.587417, 4.579663, 10.114729]]}}, "second": {"name": "MoTeS", "formula": "MoTeS", "structure_type": "trigonal prisms, like MoS₂", "edges_against_the_facing_vacuum_eV": {"r2SCAN": {"valence": -6.036, "conduction": -4.918}, "HSE06": {"valence": -6.316, "conduction": -4.807}, "HSE06_with_spin_orbit_shift": {"valence": -6.302, "conduction": -4.812}}, "edges_in_this_cell's_zone": ["0.06 Å⁻¹ from Γ", "K"], "gap_eV": 1.49, "least_direct_gap_eV": 1.747, "vacuum_rise_from_far_to_facing_side_eV": 1.564, "before_relaxing": {"symbols": ["S", "Mo", "Te"], "cell": [[3.1571, 0.0, 0.0], [-1.57855, 2.734129, 0.0], [0.0, 0.0, 17.622371]], "positions": [[-0.0, 1.822753, 7.0], [0.0, 0.0, 8.576602], [-0.0, 1.822753, 10.622371]]}, "relaxed": {"symbols": ["S", "Mo", "Te"], "cell": [[3.353592, 0.0, 0.0], [-1.676796, 2.904296, 0.0], [0.0, 0.0, 17.358721]], "positions": [[-0.0, 1.936197, 7.0], [-0.0, 0.0, 8.468787], [-0.0, 1.936197, 10.358721]]}}, "alignment": "type II, with electrons in MoTeS and holes in Mo₀.₇₅W₀.₂₅S₂, 1.44 eV apart", "barriers_from_first_into_second_eV": {"electron": -0.623, "hole": 0.048}, "stack": {"principal_strains": [[-0.0236, -0.0236], [0.0254, 0.0254]], "spacing_A": 3.353, "rigid_binding_meV_per_A2": 17.89, "rise_of_second_sheet_by_the_dipole_eV": 0.058, "before_relaxing": {"symbols": ["S", "Mo", "S", "S", "Mo", "S", "S", "Mo", "S", "S", "W", "S", "S", "Mo", "S", "S", "Mo", "S", "S", "Mo", "S", "S", "W", "S", "S", "Mo", "S", "S", "Mo", "S", "S", "Mo", "S", "S", "W", "S", "S", "Mo", "S", "S", "Mo", "S", "S", "Mo", "S", "S", "W", "S", "S", "Mo", "Te", "S", "Mo", "Te", "S", "Mo", "Te", "S", "Mo", "Te", "S", "Mo", "Te", "S", "Mo", "Te", "S", "Mo", "Te", "S", "Mo", "Te", "S", "Mo", "Te", "S", "Mo", "Te", "S", "Mo", "Te", "S", "Mo", "Te", "S", "Mo", "Te"], "cell": [[12.399168, 0.0, 0.0], [-6.199583, 10.737994, 0.0], [0.0, 0.0, 23.876657]], "positions": [[0.00238, 1.79104, 7.001207], [-3.095174, 5.366331, 8.557968], [0.00238, 1.79104, 10.114729], [-1.549896, 4.474165, 7.0], [-1.549896, 2.68983, 8.557968], [-1.549896, 4.474165, 10.115936], [3.097411, 1.79104, 7.001207], [-0.004618, 5.366331, 8.557968], [3.097411, 1.79104, 10.114729], [1.549896, 4.471415, 7.001207], [1.549896, 2.684498, 8.557968], [1.549896, 4.471415, 10.114729], [-3.097411, 7.160037, 7.001207], [-6.194966, 10.735328, 8.557968], [-3.097411, 7.160037, 10.114729], [-4.649687, 9.843161, 7.0], [-4.649687, 8.058827, 8.557968], [-4.649687, 9.843161, 10.115936], [-0.002381, 7.160037, 7.001207], [-3.10441, 10.735328, 8.557968], [-0.002381, 7.160037, 10.114729], [-1.549896, 9.840412, 7.001207], [-1.549896, 8.053495, 8.557968], [-1.549896, 9.840412, 10.114729], [6.201964, 1.79104, 7.001207], [3.10441, 5.366331, 8.557968], [6.201964, 1.79104, 10.114729], [4.649688, 4.474165, 7.0], [4.649688, 2.68983, 8.557968], [4.649688, 4.474165, 10.115936], [9.296995, 1.79104, 7.001207], [6.194966, 5.366331, 8.557968], [9.296995, 1.79104, 10.114729], [7.74948, 4.471415, 7.001207], [7.74948, 2.684498, 8.557968], [7.74948, 4.471415, 10.114729], [3.102173, 7.160037, 7.001207], [0.004618, 10.735328, 8.557968], [3.102173, 7.160037, 10.114729], [1.549896, 9.843161, 7.0], [1.549897, 8.058827, 8.557968], [1.549896, 9.843161, 10.115936], [6.197203, 7.160037, 7.001207], [3.095174, 10.735328, 8.557968], [6.197203, 7.160037, 10.114729], [4.649688, 9.840412, 7.001207], [4.649688, 8.053495, 8.557968], [4.649688, 9.840412, 10.114729], [8.89404, 1.271333, 13.517936], [10.324713, 2.647999, 14.986723], [8.89404, 1.271333, 16.876657], [6.509584, 3.749331, 13.517936], [7.940257, 5.125997, 14.986723], [6.509584, 3.749331, 16.876657], [5.555802, 0.445333, 13.517936], [6.986475, 1.821999, 14.986723], [5.555802, 0.445333, 16.876657], [4.125129, 6.22733, 13.517936], [5.555802, 7.603996, 14.986723], [4.125129, 6.22733, 16.876657], [3.171347, 2.923332, 13.517936], [4.60202, 4.299998, 14.986723], [3.171347, 2.923332, 16.876657], [-3.982019, 10.357328, 13.517936], [3.648238, 0.996, 14.986723], [-3.982019, 10.357328, 16.876657], [1.740674, 8.705328, 13.517936], [3.171347, 10.081994, 14.986723], [1.740674, 8.705328, 16.876657], [0.786892, 5.40133, 13.517936], [2.217565, 6.777996, 14.986723], [0.786892, 5.40133, 16.876657], [-0.166891, 2.097332, 13.517936], [1.263782, 3.473998, 14.986723], [-0.166891, 2.097332, 16.876657], [5.078912, 9.531328, 13.517936], [0.31, 0.17, 14.986723], [5.078912, 9.531328, 16.876657], [-1.597563, 7.879329, 13.517936], [-0.16689, 9.255995, 14.986723], [-1.597563, 7.879329, 16.876657], [9.847822, 4.575331, 13.517936], [-1.120673, 5.951997, 14.986723], [9.847822, 4.575331, 16.876657], [7.463367, 7.053329, 13.517936], [-3.505128, 8.429995, 14.986723], [7.463367, 7.053329, 16.876657]]}, "relaxed": {"symbols": ["S", "Mo", "S", "S", "Mo", "S", "S", "Mo", "S", "S", "W", "S", "S", "Mo", "S", "S", "Mo", "S", "S", "Mo", "S", "S", "W", "S", "S", "Mo", "S", "S", "Mo", "S", "S", "Mo", "S", "S", "W", "S", "S", "Mo", "S", "S", "Mo", "S", "S", "Mo", "S", "S", "W", "S", "S", "Mo", "Te", "S", "Mo", "Te", "S", "Mo", "Te", "S", "Mo", "Te", "S", "Mo", "Te", "S", "Mo", "Te", "S", "Mo", "Te", "S", "Mo", "Te", "S", "Mo", "Te", "S", "Mo", "Te", "S", "Mo", "Te", "S", "Mo", "Te", "S", "Mo", "Te"], "cell": [[12.399168, 0.0, 0.0], [-6.199583, 10.737994, 0.0], [0.0, 0.0, 23.821187]], "positions": [[0.002056, 1.790328, 7.0], [-3.094465, 5.366878, 8.586285], [0.001065, 1.786123, 10.157604], [-1.549041, 4.475774, 7.001195], [-1.54813, 2.689946, 8.580154], [-1.543151, 4.473362, 10.167124], [3.100077, 1.789489, 7.003522], [-0.001304, 5.367267, 8.585639], [3.099201, 1.783562, 10.16861], [1.551061, 4.473622, 7.003662], [1.551651, 2.683376, 8.586177], [1.552849, 4.470237, 10.169346], [-3.098486, 7.158841, 7.004648], [-6.196543, 10.734366, 8.579081], [-3.100248, 7.156767, 10.172595], [-4.649069, 9.841507, 7.000319], [-4.65079, 8.055728, 8.585193], [-4.654824, 9.839307, 10.164348], [-0.000791, 7.159667, 7.004875], [-3.104265, 10.733551, 8.584899], [0.002181, 7.159329, 10.173774], [-1.54984, 9.841474, 7.004681], [-1.549843, 8.052855, 8.590719], [-1.552554, 9.841154, 10.173092], [6.199979, 1.790525, 7.004529], [3.104165, 5.366913, 8.587346], [6.201303, 1.791826, 10.171682], [4.649851, 4.474076, 7.003908], [4.64978, 2.688426, 8.587431], [4.649261, 4.4726, 10.174226], [9.297667, 1.791577, 7.001115], [6.195479, 5.366612, 8.587899], [9.303576, 1.793647, 10.1615], [7.749402, 4.473995, 7.004555], [7.749611, 2.686187, 8.588393], [7.75313, 4.476528, 10.171665], [3.099787, 7.158904, 7.004301], [0.00239, 10.736899, 8.586675], [3.096493, 7.161799, 10.171125], [1.548269, 9.843304, 7.001917], [1.549134, 8.05952, 8.586634], [1.548736, 9.849292, 10.169188], [6.198156, 7.158142, 7.003995], [3.094424, 10.737861, 8.581121], [6.19481, 7.159622, 10.170186], [4.648464, 9.841273, 7.000597], [4.647936, 8.053491, 8.587487], [4.645769, 9.84676, 10.159552], [8.889233, 1.266913, 13.526778], [10.322798, 2.648226, 14.964518], [8.893938, 1.271112, 16.820698], [6.507703, 3.748508, 13.516977], [7.938908, 5.125267, 14.963998], [6.509331, 3.749325, 16.820355], [5.556149, 0.445335, 13.518625], [6.984766, 1.822021, 14.964027], [5.555712, 0.44535, 16.819604], [4.1275, 6.225805, 13.518813], [5.557322, 7.602315, 14.964582], [4.125185, 6.227312, 16.820233], [3.172119, 2.928392, 13.520722], [4.602519, 4.300555, 14.964138], [3.171387, 2.923622, 16.820311], [-3.976726, 10.362571, 13.523099], [3.648874, 0.997665, 14.963578], [-3.981958, 10.357418, 16.820505], [1.741751, 8.699079, 13.519397], [3.171288, 10.080231, 14.963845], [1.740626, 8.705205, 16.819558], [0.783116, 5.404199, 13.520017], [2.218162, 6.77743, 14.9631], [0.786913, 5.401527, 16.819907], [-0.168271, 2.100662, 13.530967], [1.264199, 3.476101, 14.96427], [-0.167042, 2.097688, 16.821187], [5.084561, 9.527879, 13.527901], [0.311345, 0.170314, 14.964715], [5.07898, 9.531366, 16.820995], [-1.597402, 7.879395, 13.516068], [-0.166965, 9.255552, 14.961605], [-1.597582, 7.879374, 16.819005], [-2.558412, 4.575723, 13.521384], [-1.121839, 5.952346, 14.96225], [-2.551359, 4.575281, 16.820151], [7.466904, 7.052756, 13.520277], [-3.504159, 8.430222, 14.962454], [7.463593, 7.053385, 16.820072]]}}, "notes_on_the_results": {"warnings": ["One barrier is too near zero for this method to settle the type of alignment."]}, "run_times": ["r²SCAN+rVV10 relaxation of a free sheet in VASP, on 5×5 k-points (12 atoms): 1,232 s on 16 vCPUs (AMD EPYC).", "r²SCAN and HSE06 bands of a free sheet in VASP, on 6×6 k-points (12 atoms): 206 s on 60 vCPUs (Intel Xeon).", "r²SCAN bands of a free sheet with spin–orbit coupling in VASP, on 6×6 k-points (12 atoms): 203 s on 60 vCPUs (Intel Xeon).", "r²SCAN+rVV10 relaxation of a free sheet in VASP, on 10×10 k-points (3 atoms): 472 s on 16 vCPUs (Intel Xeon).", "r²SCAN and HSE06 bands of a free sheet in VASP, on 18×18 k-points (3 atoms): 262 s on 16 vCPUs (Intel Xeon).", "r²SCAN bands of a free sheet with spin–orbit coupling in VASP, on 36×36 k-points (3 atoms): 470 s on 16 vCPUs (Intel Xeon).", "r²SCAN+rVV10 search for the stack's spacing in VASP, on 2×2 k-points (87 atoms): 2,435 s on 60 vCPUs (Intel Xeon).", "r²SCAN+rVV10 relaxation of the stack in VASP, on 2×2 k-points (87 atoms): 3,342 s on 60 vCPUs (Intel Xeon).", "r²SCAN+rVV10 energy and dipole of the stack in VASP, on 2×2 k-points (87 atoms): 1,771 s on 60 vCPUs (Intel Xeon).", "r²SCAN+rVV10 energy and dipole of the stack's lower sheet in VASP, on 2×2 k-points (48 atoms): 508 s on 60 vCPUs (AMD EPYC).", "r²SCAN+rVV10 energy and dipole of the stack's upper sheet in VASP, on 2×2 k-points (39 atoms): 925 s on 60 vCPUs (Intel Xeon)."]}